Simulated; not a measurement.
{"formula": "K8SnSb4", "space_group": "Fd-3m", "property": "Mössbauer parameters", "of": {"nucleus": "119Sn"}, "method": {"name": "r²SCAN+rVV10", "program": "dft", "known_error": "In our tests its isomer shifts missed 27 measured ones by 0.12 mm/s on average, and its splittings were typically a quarter off, and too large for tin(II)."}, "notes": ["The parameters are for atoms at rest. Velocities are for the γ ray of 23.87 keV.", "The isomer shift is against CaSnO₃ or SnO₂, from the density at the nucleus by a straight line that is fitted to the measured shifts of 27 sites. How well it ranks similar crystals hasn't been tested.", "The values leave out spin–orbit coupling.", "The remaining notes are on the crystal's structure and ground state.", "With spin–orbit coupling a gap in r²SCAN+rVV10 is usually too narrow, so it needn't be nearer the real one than the gap without."], "caution": "The crystal's structure or ground state is in some doubt; see the notes after the results.", "structure": {"origin_choice": 2, "cell": {"a": 16.224}, "sites": [["K", "16c", 0, 0, 0], ["K", "48f", 0.3986, 0.125, 0.125], ["Sn", "8a", 0.125, 0.125, 0.125], ["Sb", "32e", 0.2283, 0.2283, 0.2283]], "relaxed_in": "r²SCAN+rVV10", "starting_structure": "a measured one from the Crystallography Open Database"}, "values": {"sites": {"Sn": {"isomer_shift_mm_per_s": 1.9, "quadrupole_splitting_mm_per_s": 0}}}, "ground_state": {"method": "r²SCAN+rVV10", "program": "dft", "energy_above_hull_meV_per_atom": 0, "magnetic_order": "none"}, "notes_on_the_results": {"notes": ["By Löwdin's projections, Sn's valence shell holds 1.40 s and 2.56 p electrons. These counts move charge from anions to cations, so they compare only between sites with like neighbours, and to about 0.03 electron. In a few test crystals an s electron was worth about +3.6 mm/s of shift, and a p electron −0.4.", "The remaining notes are on the crystal's structure and ground state.", "The ground state's band edges weren't searched for again with spin–orbit coupling, so its gap with that may be too wide.", "In r²SCAN+rVV10, a gap as narrow as this crystal's is often half the real one, or less."]}, "run_times": {"this_property": ["r²SCAN+rVV10 single point with electric field gradients (26 atoms, 4×4×4 k-mesh): 19 s on 16 vCPUs (AMD EPYC).", "r²SCAN+rVV10 single point (26 atoms, 4×4×4 k-mesh): 25 s on 16 vCPUs (AMD EPYC).", "Together these used 12 vCPU-minutes."]}}